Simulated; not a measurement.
{"formula": "BaSrCu4Si2", "space_group": "P-6m2", "property": "Bader charges", "method": {"name": "r²SCAN, with Bader's analysis of the density", "program": "our DFT code", "known_error": "In our tests on over 100 crystals, our DFT code's and VASP's mean charges of an element differed by 0.01 e in the median, and by about 0.3 e at most, in perchlorates, where our DFT code's match a calculation with all the electrons."}, "notes": ["A Bader charge is not an oxidation state: in a salt it's usually smaller, and in an alloy it also counts how the atoms share the space.", "Our own script averages the atoms' charges, and gives any maximum of the density on a bond between two like atoms of a non-metal or metalloid to those atoms.", "Electrons between the atoms, as in an electride, count as an atom's unless the density has a maximum there."], "structure": {"cell": {"a": 4.145, "c": 10.962}, "sites": [["Ba", "1a", 0, 0, 0], ["Sr", "1d", "1/3", "2/3", 0.5], ["Cu", "2g", 0, 0, 0.29], ["Cu", "2h", "1/3", "2/3", 0.2274], ["Si", "2i", "2/3", "1/3", 0.2586]], "relaxed_in": "r²SCAN", "starting_structure": "a calculated one from the Open Quantum Materials Database"}, "values": {"mean_charges_e": {"Ba": 1.14, "Sr": 1.35, "Cu": -0.37, "Si": -0.5}, "mean_basin_volumes_Å3": {"Ba": 29.3, "Sr": 20.7, "Cu": 16.9, "Si": 22.6}}, "ground_state": {"method": "r²SCAN", "program": "our DFT code", "energy_above_hull_meV_per_atom": 6, "magnetic_order": "none"}, "run_times": {"this_property": ["Our DFT code, r²SCAN single point with Bader charges (8 atoms, 720 k-points): 31 s on 4 vCPUs (AMD EPYC)."]}}